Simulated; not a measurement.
{"formula": "C8H5BrCl3N3", "space_group": "P2_1/m", "property": "orbital make-up of the electronic states", "method": {"name": "r²SCAN+rVV10, with Löwdin's projections of the states", "program": "our DFT code", "known_error": "In our tests on 61 crystals, our DFT code and VASP agreed within 0.05 eV on a centre and 1 point on a share nine times in ten, but another choice of orbitals often changes a share by 10 to 60% of itself, and typically moves a centre by 0.1 eV, or by 0.3 for an early metal's d and 0.7 for a metal's p."}, "notes": ["Our DFT code projects the states on free atoms' orbitals, made orthogonal by Löwdin's method, and our own script averages over energy, so counts and shares are approximate.", "A shell's centre is the mean energy of the middle 80% of its filled states, over all its element's atoms, and its marks are the means around their 10% and 90% points. Its count includes its share of the bonds, so a formally empty shell has one too.", "What a shell has below the lowest energy that is counted, as in the 2s bands of N, O and F, is left out, so its count can be short.", "Energies are from the valence-band top, and states are counted down to −12 eV. A shell may have gaps between its marks, so its centre is a mean and needn't be a level. Weight in a distant band can pull a mark far out, and the centre too.", "The shares of the highest filled and the lowest empty state are means over any states that are degenerate with them. Those within 0.3 eV can differ, since a flatter band nearby can outweigh that state.", "The rest of the states lies in shells that aren't named, such as most elements' outer s, or in no orbital, as between the atoms.", "These states are calculated without spin–orbit coupling, which would split Br 4p.", "The remaining notes are on the crystal's structure and ground state.", "A measured crystal that otherwise matches it is reported with a distortion to a lower symmetry, which the calculated one lacks.", "In a crystal of molecules, the gap in r²SCAN+rVV10 was typically 35 to 45% narrower than by G₀W₀ in our tests."], "structure": {"cell": {"a": 7.286, "b": 6.56, "c": 11.15, "beta": 91.38}, "sites": [["C", "2e", 0.0081, 0.25, 0.089], ["C", "2e", 0.1144, 0.25, 0.3217], ["C", "2e", 0.2391, 0.25, 0.2269], ["C", "2e", 0.5594, 0.25, 0.9297], ["C", "2e", 0.7219, 0.25, 0.0119], ["C", "2e", 0.7828, 0.25, 0.3886], ["C", "2e", 0.9069, 0.25, 0.9823], ["C", "2e", 0.9293, 0.25, 0.2962], ["H", "2e", 0.1641, 0.25, 0.4137], ["H", "2e", 0.3857, 0.25, 0.2455], ["H", "2e", 0.433, 0.25, 0.9799], ["H", "4f", 0.4393, 0.6153, 0.1281], ["N", "2e", 0.1876, 0.25, 0.113], ["N", "2e", 0.7032, 0.25, 0.1321], ["N", "2e", 0.8754, 0.25, 0.1783], ["Br", "2e", 0.0116, 0.25, 0.8314], ["Cl", "2e", 0.8743, 0.25, 0.5376], ["Cl", "4f", 0.3556, 0.5254, 0.6287]], "relaxed_in": "r²SCAN+rVV10", "starting_structure": "a measured one from the Crystallography Open Database"}, "values": {"filled_shells": {"C 2p": {"electrons_per_atom": 2.5, "centre_eV": -5.36, "lower_mark_eV": -9.1, "upper_mark_eV": -1.3}, "H 1s": {"electrons_per_atom": 0.7, "centre_eV": -5.31, "lower_mark_eV": -9.4, "upper_mark_eV": -3.1}, "N 2p": {"electrons_per_atom": 3.2, "centre_eV": -4.63, "lower_mark_eV": -9.9, "upper_mark_eV": -0.9}, "Br 4p": {"electrons_per_atom": 5.0, "centre_eV": -2.74, "lower_mark_eV": -5.9, "upper_mark_eV": -0.9}, "Cl 3p": {"electrons_per_atom": 5.0, "centre_eV": -3.7, "lower_mark_eV": -7.3, "upper_mark_eV": -2.3}}, "shares_within_0.3_eV_of_the_valence_band_top_percent": {"C 2p": 52, "N 2p": 23, "Br 4p": 21, "Cl 3p": 2, "H 1s": 1, "the rest": 1}, "shares_within_0.3_eV_of_the_conduction_band_bottom_percent": {"C 2p": 52, "N 2p": 27, "Cl 3p": 13, "H 1s": 1, "the rest": 7}, "shares_of_the_highest_filled_state_percent": {"C 2p": 54, "N 2p": 27, "Br 4p": 16, "Cl 3p": 1, "H 1s": 1, "the rest": 1}, "shares_of_the_lowest_empty_state_percent": {"C 2p": 51, "N 2p": 27, "Cl 3p": 13, "H 1s": 1, "the rest": 8}}, "ground_state": {"method": "r²SCAN+rVV10", "program": "our DFT code", "energy_above_hull_meV_per_atom": 317, "magnetic_order": "none"}, "notes_on_the_results": {"notes": ["The remaining notes are on the crystal's structure and ground state.", "Its volume ends 5% smaller than in the measured structure from which it began. The calculation leaves out thermal and zero-point expansion.", "The crystal's relaxation began in space group P2_1 with 40 atoms in the primitive cell, and ended within 0.03 Å of the higher symmetry of space group P2_1/m."]}, "run_times": {"this_property": ["Our DFT code, r²SCAN+rVV10 single point with density of states (40 atoms, 48 k-points, 360-point k-mesh for the density of states): 98 s on 16 vCPUs (AMD EPYC)."]}}